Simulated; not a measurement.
{"formula": "Y4GaSbN", "space_group": "Cmcm", "property": "Mössbauer parameters", "of": {"nucleus": "121Sb"}, "method": {"name": "r²SCAN", "program": "dft", "known_error": "In our tests its isomer shifts missed 16 measured ones by 0.5 mm/s on average, and its quadrupole couplings missed 83 measured ones of various elements, three of them Sb's, by 10% in the median."}, "notes": ["The parameters are for atoms at rest. Velocities are for the γ ray of 37.13 keV. The coupling is eQVzz, for the ground level's tabulated quadrupole moment Q of −543 mb (Stone, IAEA, INDC(NDS)-0833, 2021).", "The hyperfine field rests on the calculated magnetic order, leaves out its orbital and dipolar parts, and isn't given as a value. At Sb in Pd₂MnSb it was 15% too large (Phys. Rev. C 13, OSTI 7362589).", "The isomer shift is against InSb, from the density at the nucleus by a straight line that is fitted to the measured shifts of 16 sites. In our tests that line put InSb itself at +0.47 mm/s, and not at zero. How well it ranks similar crystals hasn't been tested.", "Spin–orbit coupling is left out, which can move the gradients at and beside Sb. In our tests it moved some heavy elements' by next to nothing, and Bi's in Bi₂Se₃ by over half.", "The gradients are those of the magnetic state, whose order, uneven filling of the orbitals or slight distortion can give a site a gradient or an asymmetry that the structure's symmetry forbids."], "caution": "The crystal's structure or ground state is in some doubt; see the notes after the results.", "values": {"sites": {"Sb": {"isomer_shift_mm_per_s": 1.82, "quadrupole_coupling_mm_per_s": 3.22, "Vzz_1e21_V_per_m2": -7.35, "asymmetry": 0.29, "Vzz_axis": "along b (towards a neighbouring Y)", "contact_hyperfine_field_T": null}}}, "structure": {"cell": {"a": 6.542, "b": 15.686, "c": 6.561}, "sites": [["Y", "4c", 0, 0.0802, 0.25], ["Y", "4c", 0, 0.411, 0.25], ["Y", "8d", 0.25, 0.25, 0], ["Ga", "4c", 0, 0.8861, 0.25], ["Sb", "4c", 0, 0.6073, 0.25], ["N", "4c", 0, 0.2451, 0.25]], "relaxed_in": "r²SCAN", "starting_structure": "a calculated one from the Alexandria database"}, "ground_state": {"method": "r²SCAN", "program": "dft", "energy_above_hull_meV_per_atom": 85, "magnetic_order": "ferromagnetic", "kind_of_order_is_decided_in_this_method": false}, "notes_on_the_results": {"notes": ["At Sb the calculation gives a contact hyperfine field of −5.4 T, counted as positive along the crystal's net spin moment.", "By Löwdin's projections, Sb's valence shell holds 1.49 s and 3.93 p electrons, of which the p orbital along the axis of Vzz holds 1.34 electrons, and the two across it 1.30 each on average. These counts move charge from anions to cations, so they compare only between sites with like neighbours, and to about 0.03 electron. In our tests an imbalance of under 0.2 electron followed the gradient poorly. In a few test crystals an s electron was worth about −19 mm/s of shift, and a p electron +1.", "The remaining notes are on the crystal's structure and ground state.", "The magnetic order is undecided, since the lowest states are too close to rank with confidence. DFT often gives a metal weak moments that the real one lacks, so this one's may not be real."]}, "run_times": {"this_property": ["r²SCAN single point with electric field gradients, 2 runs (14 atoms, spin-polarised): 36 s (288 k-points) and 64 s (560 k-points) on 16 vCPUs (AMD EPYC).", "r²SCAN single point (14 atoms, 288 k-points, spin-polarised): 58 s on 16 vCPUs (AMD EPYC).", "Together these used 42 vCPU-minutes."]}}